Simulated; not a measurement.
{"formula": "La2Pt4AgSn3", "space_group": "P-4m2", "property": "Mössbauer parameters", "of": {"nucleus": "119Sn"}, "method": {"name": "r²SCAN", "program": "dft", "known_error": "In our tests its isomer shifts missed 27 measured ones by 0.12 mm/s on average, and its splittings were typically a quarter off, and too large for tin(II)."}, "notes": ["The parameters are for atoms at rest. Velocities are for the γ ray of 23.87 keV. The splitting has the sign of eQVzz, for the excited level's tabulated quadrupole moment Q of −132 mb (Stone, IAEA, INDC(NDS)-0833, 2021). A site's number counts its element's sites in the structure's order.", "The isomer shift is against CaSnO₃ or SnO₂, from the density at the nucleus by a straight line that is fitted to the measured shifts of 27 sites. How well it ranks similar crystals hasn't been tested.", "Spin–orbit coupling is left out, which can move the gradients at and beside Pt and Sn. In our tests it moved some heavy elements' by next to nothing, and Bi's in Bi₂Se₃ by over half."], "values": {"sites": {"Sn1": {"isomer_shift_mm_per_s": 1.69, "quadrupole_splitting_mm_per_s": 0.15, "Vzz_1e21_V_per_m2": -1.85, "asymmetry": 0, "Vzz_axis": "along c"}, "Sn2": {"isomer_shift_mm_per_s": 1.53, "quadrupole_splitting_mm_per_s": 0.3, "Vzz_1e21_V_per_m2": -3.49, "asymmetry": 0.4, "Vzz_axis": "along c (towards a neighbouring Pt)"}}, "mean_isomer_shift_mm_per_s": 1.58}, "structure": {"cell": {"a": 4.551, "c": 10.817}, "sites": [["La", "2g", 0, 0.5, 0.254], ["Pt", "1a", 0, 0, 0], ["Pt", "1b", 0.5, 0.5, 0], ["Pt", "2g", 0, 0.5, 0.6351], ["Ag", "1c", 0.5, 0.5, 0.5], ["Sn", "1d", 0, 0, 0.5], ["Sn", "2g", 0, 0.5, 0.8731]], "relaxed_in": "r²SCAN", "starting_structure": "a calculated one from the Alexandria database"}, "ground_state": {"method": "r²SCAN", "program": "dft", "energy_above_hull_meV_per_atom": 56, "magnetic_order": "none"}, "notes_on_the_results": {"notes": ["At Sn1, a coarser mesh of k-points changes the quadrupole splitting by 0.01 mm/s.", "By Löwdin's projections, Sn1's valence shell holds 1.45 s and 3.05 p electrons, of which the p orbital along the axis of Vzz holds 0.99 electrons, and the two across it 1.03 each on average; Sn2's valence shell holds 1.38 s and 2.88 p electrons, of which the p orbital along the axis of Vzz holds 0.95 electrons, and the two across it 0.97 each on average. These counts move charge from anions to cations, so they compare only between sites with like neighbours, and to about 0.03 electron. In our tests an imbalance of under 0.2 electron followed the gradient poorly. In a few test crystals an s electron was worth about +3.6 mm/s of shift, and a p electron −0.4."]}, "run_times": {"this_property": ["r²SCAN single point with electric field gradients (10 atoms, 1,690 k-points): 43 s on 16 vCPUs (AMD EPYC).", "r²SCAN single point with electric field gradients (10 atoms, 784 k-points): 63 s on 4 vCPUs (AMD EPYC).", "r²SCAN single point (10 atoms, 384 k-points): 53 s on 4 vCPUs (AMD EPYC).", "Together these used 19 vCPU-minutes."]}}